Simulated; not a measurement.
{"formula": "Zr3NiS", "space_group": "Pnma", "property": "orbital make-up of the electronic states", "method": {"name": "r²SCAN, with Löwdin's projections of the states", "program": "our DFT code", "known_error": "In our tests on 61 crystals, our DFT code and VASP agreed within 0.05 eV on a centre and 1 point on a share nine times in ten, but another choice of orbitals often changes a share by 10 to 60% of itself, and typically moves a centre by 0.1 eV, or by 0.3 for an early metal's d and 0.7 for a metal's p."}, "notes": ["Our DFT code projects the states on free atoms' orbitals, made orthogonal by Löwdin's method, and our own script averages over energy, so counts and shares are approximate.", "A shell's centre is the mean energy of the middle 80% of its filled states, over all its element's atoms, and its marks are the means around their 10% and 90% points. Its count includes its share of the bonds, so a formally empty shell has one too.", "Energies are from the Fermi level, and states are counted down to −12 eV, or −17 for Zr 4d and S 3p. A shell may have gaps between its marks, so its centre is a mean and needn't be a level. Weight in a distant band can pull a mark far out, and the centre too.", "Densities of states are of both spins, and are converged to about 5%, except beside narrow peaks and in dips. Those at the Fermi level are averaged over about 0.1 eV, so beside a steep edge they take in its tail.", "The rest of the states lies in shells that aren't named, such as most elements' outer s, or in no orbital, as between the atoms. Most metals' empty p shells aren't projected on, so their neighbours' counts and shares take in part of that weight."], "values": {"filled_shells": {"Zr 4d": {"electrons_per_atom": 3.1, "centre_eV": -2.09, "lower_mark_eV": -5.6, "upper_mark_eV": -0.3}, "Ni 3d": {"electrons_per_atom": 8.8, "centre_eV": -2.48, "lower_mark_eV": -3.0, "upper_mark_eV": -1.4}, "S 3p": {"electrons_per_atom": 4.5, "centre_eV": -5.69, "lower_mark_eV": -6.5, "upper_mark_eV": -3.5}}, "states_at_the_fermi_level_per_eV_per_atom": 0.74, "mean_states_per_eV_per_atom_in_ranges_from_the_fermi_level": {"−1.5 to 0 eV": 0.84, "−0.3 to 0 eV": 0.76, "0 to 0.3 eV": 0.77, "0 to 1.5 eV": 0.8}, "shares_at_the_fermi_level_percent": {"Zr 4d": 74, "Ni 3d": 12, "S 3p": 1, "the rest": 12}, "states_at_the_fermi_level_per_eV_per_atom_of_its_element": {"Zr 4d": 0.92, "Ni 3d": 0.45, "S 3p": 0.053}}, "structure": {"cell": {"a": 7.271, "b": 3.522, "c": 14.465}, "sites": [["Zr", "4c", 0.0045, 0.25, 0.0953], ["Zr", "4c", 0.1325, 0.25, 0.5674], ["Zr", "4c", 0.3279, 0.25, 0.7681], ["Ni", "4c", 0.3942, 0.25, 0.2045], ["S", "4c", 0.2524, 0.25, 0.9464]], "relaxed_in": "r²SCAN", "starting_structure": "a calculated one from the Alexandria database"}, "ground_state": {"method": "r²SCAN", "program": "our DFT code", "energy_above_hull_meV_per_atom": 82, "magnetic_order": "none"}, "notes_on_the_results": {"notes": ["Within 1.5 eV of the Fermi level the density of states, per eV and atom and averaged over about 0.1 eV, is highest (1.03) at the lower end of that range. Within 1.5 eV of the Fermi level it is lowest (0.70) at +0.90 eV."]}, "run_times": {"this_property": ["Our DFT code, r²SCAN single point with density of states (20 atoms, 150 k-points, 855-point k-mesh for the density of states): 93 s on 16 vCPUs (Intel Xeon)."]}}